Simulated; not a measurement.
{"formula": "IrO2", "space_group": "P4_2/mnm", "property": "Bader charges", "method": {"name": "r²SCAN, with Bader's analysis of the density", "program": "our DFT code", "known_error": "In our tests on over 100 crystals, our DFT code's and VASP's mean charges of an element differed by 0.01 e in the median, and by about 0.3 e at most, in perchlorates, where our DFT code's match a calculation with all the electrons."}, "notes": ["A Bader charge is not an oxidation state: in a salt it's usually smaller, and in an alloy it also counts how the atoms share the space.", "Our own script averages the atoms' charges, and gives any maximum of the density on a bond between two like atoms of a non-metal or metalloid to those atoms.", "Electrons between the atoms, as in an electride, count as an atom's unless the density has a maximum there.", "The values leave out spin–orbit coupling."], "values": {"mean_charges_e": {"Ir": 1.85, "O": -0.93}, "mean_basin_volumes_Å3": {"Ir": 12.1, "O": 9.9}}, "structure": {"cell": {"a": 4.487, "c": 3.162}, "sites": [["Ir", "2a", 0, 0, 0], ["O", "4f", 0.3086, 0.3086, 0]], "relaxed_in": "r²SCAN", "starting_structure": "a measured one from the Crystallography Open Database"}, "ground_state": {"method": "r²SCAN", "program": "our DFT code", "energy_above_hull_meV_per_atom": 0, "magnetic_order": "none"}, "run_times": {"this_property": ["Our DFT code, r²SCAN single point with Bader charges (6 atoms, 1,408 k-points): 17 s on 4 vCPUs (AMD EPYC)."]}}